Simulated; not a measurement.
{"formula": "ThAuSi", "space_group": "P-6m2", "property": "optical response and colour of a metal", "method": {"name": "r²SCAN", "program": "dft", "known_error": "In our tests on 21 metals, its reflectance near 633 nm missed the measured one by 4 percentage points in the median, but by 19 to 28 in copper, TiN and AuAl₂, and in an earlier test by 38 in VN."}, "notes": ["The spectrum is that of independent particles, without local fields or spin–orbit coupling. The free electrons' damping isn't calculated, but taken as 0.1 eV. The transitions between bands are smeared by 0.1 eV, and their lifetimes, which would smooth peaks and dips, are left out.", "A reflectance is a flat surface's at normal incidence, and the colour is that of its mirror reflection in daylight. They and ε are means over polarisations. The film is free-standing and has that mean ε, and the sunlight is AM1.5G. The sphere is far smaller than the wavelength, and a value for a range is a mean over photon energy. The dip is the lowest clear local minimum from 390 to 750 nm, and its place is only rough.", "r²SCAN puts the filled d bands of Au too high, so any transitions from them begin too low, in a true metal by some tenths of an eV.", "The lowest plasmon is taken as the first energy at which ε₁ rises through zero with an ε₂ under 2, or under 5 if that zero is sharp. The strongest peak of energy loss can lie far higher. Over 8 eV ε₁ often grazes zero, so the plasmon can be many eV wide, and another zero could have counted. Its energy hasn't been tested against measurement."], "structure": {"cell": {"a": 4.285, "c": 4.202}, "sites": [["Th", "1a", 0, 0, 0], ["Au", "1d", "1/3", "2/3", 0.5], ["Si", "1f", "2/3", "1/3", 0.5]], "relaxed_in": "r²SCAN", "starting_structure": "a measured one from the Crystallography Open Database"}, "values": {"unscreened_plasma_energy_of_free_electrons_eV": 3.48, "least_unscreened_plasma_energy_over_polarisations_eV": 3.33, "polarisation_of_plasmon_and_onset": "along c", "lowest_plasmon_eV": 14.22, "interband_onset_eV": 0.57, "reflectance_percent": {"450 nm": 44, "550 nm": 46, "633 nm": 43, "650 nm": 43}, "permittivity_at_633_nm": {"ε1": 10, "ε2": 14}, "dip_in_reflectance": {"wavelength_nm": 670, "reflectance_percent": 42}, "interband_ε2": {"0.5 eV": 6.5, "0.75 eV": 13, "1 eV": 22, "1.25 eV": 30, "1.5 eV": 17, "2 eV": 15, "3 eV": 12, "5 eV": 11}, "colour_CIELAB": {"L*": 73, "a*": -2, "b*": 2, "C*": 3}, "sunlight_absorbed_by_an_opaque_piece_percent": 52, "daylight_through_a_10_nm_film_percent": 27, "width_of_hyperbolic_range_eV": 0.0, "absorption_of_a_small_sphere_in_water_um2_per_um3": {"400 to 700 nm": 15, "700 to 1350 nm": 5.8}, "mean_interband_ε2_from_800_to_2500_nm": 19}, "ground_state": {"method": "r²SCAN", "program": "dft", "energy_above_hull_meV_per_atom": 0, "magnetic_order": "none"}, "notes_on_the_results": {"notes": ["The DFT code found the electrons' ground state again for the spectrum, with its own PAW datasets, at the structure that an earlier build had relaxed. The spectrum's ε₁ includes, at each photon energy, the part from the empty bands above those that are summed, and from the atoms' cores where their datasets allow that.", "The free electrons' plasma energy is 3.48 eV (3.3 across c and 3.8 along c). The plasmon is given for light polarised along c, where the crystal conducts best. That polarisation's ε₁ first rises through zero at 0.66 eV, but with an ε₂ of 6.8 that is too damped to count as a plasmon. The lowest zero that is sharp, or has little loss, is the plasmon at 14.22 eV.", "Up to 8 eV, the mean ε₂ of the transitions between bands has local peaks of 31 at 1.3 eV, 17 at 2.2 eV and 11 at 5.0 eV. For light polarised along c, the ε₂ of the transitions between bands first reaches 1 at 0.57 eV. A clear window, in which it stays under 1 just above the plasmon, is looked for only where the plasmon lies under 5 eV.", "At 633 nm, depending on the polarisation, it reflects 45% across c and 40% along c, a contrast of 6 points by the unrounded values.", "The absorption of a small sphere of it in water has no strong, clear peak between 0.5 and 5 eV, but rises to 39 μm² per μm³ by 5 eV. The sphere's plasmon needs ε₁ near −3.5 and a small ε₂.", "From 1.34 eV to 1.84 eV, ε₁ is negative for one polarisation and positive for another, and that is the widest of several such stretches. But to count as hyperbolic it has to be larger in size than ε₂ in both, and no such range is 0.05 eV wide. Within that stretch it comes nearest at 1.60 eV, where ε is 7.4 + 10i across c and −9.8 + 15i along c.", "ε₁ only grazes zero at the plasmon of 14.22 eV, so a small change in ε₁ would remove that crossing. At energies just above the plasmon it stays under 0.01, and it turns negative again at 14.32 eV. Its widest positive stretch after that is from 14.88 eV to 23.57 eV."]}, "run_times": {"this_property": ["r²SCAN single point with independent-particle optics (3 atoms, 10×10×10 k-mesh, 32 empty bands, k·p interpolation between the k-points): 31 s on 16 vCPUs (Intel Xeon)."]}}